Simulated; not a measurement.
{"formula": "Ti6Sn5", "space_group": "P6_3/mmc", "property": "plasma frequency and Fermi velocity", "method": {"name": "r²SCAN", "program": "The DFT code and BoltzTraP2 26.3.1", "known_error": "In our tests on 28 metals, its plasma frequencies missed the measured ones by 13% in the median and were mostly too high, most of all in the magnets Fe and FeSn, at 1.7 and 2.6 times the measured."}, "notes": ["BoltzTraP2 interpolated the bands from 816 irreducible k-points. The sums over the Fermi surface are at 300 K, without spin–orbit coupling, averaged over magnetic domains. The plasma frequency is Drude's, unscreened. All electrons are taken to have one mean free path λ, which isn't calculated. Correlations that make electrons heavier are left out.", "These are the figures of the magnetic order that is given, and can change much with that order."], "caution": "Some of these results are doubtful; see the notes after them.", "values": {"plasma_frequency_eV": 1.8, "rms_fermi_velocity_1e5_m_per_s": 1.91, "resistivity_times_mean_free_path_1e-16_ohm_m2": 31.8, "lowest_plasma_frequency_eV": 1.77, "highest_plasma_frequency_eV": 1.85, "resistivity_times_mean_free_path_along_best_axis_1e-16_ohm_m2": 31.6, "resistivity_times_mean_free_path_along_worst_axis_1e-16_ohm_m2": 31.8}, "structure": {"cell": {"a": 9.265, "c": 5.7}, "sites": [["Ti", "6g", 0.5, 0, 0], ["Ti", "6h", 0.1561, 0.3122, 0.25], ["Sn", "2a", 0, 0, 0], ["Sn", "2c", "1/3", "2/3", 0.25], ["Sn", "6h", 0.7954, 0.5908, 0.25]], "relaxed_in": "r²SCAN", "starting_structure": "a measured one from the Crystallography Open Database"}, "ground_state": {"method": "r²SCAN", "program": "dft", "energy_above_hull_meV_per_atom": 0, "magnetic_order": "antiferromagnetic", "kind_of_order_is_decided_in_this_method": false}, "notes_on_the_results": {"notes": ["The plasma frequency is 1.77 eV in the ab plane and 1.85 along c, with a root mean square of 1.80.", "The resistivity times λ is 31.8 × 10⁻¹⁶ Ω m² in the ab plane and 31.6 along c, with a harmonic mean of 31.8.", "A check of the slopes at some points suggests that the interpolation makes the plasma frequency about 3% too low.", "The remaining notes are on the crystal's structure and ground state.", "Learned potentials relaxed some other structures of this formula and put them higher, and DFT didn't calculate them, so one may still be lower.", "The magnetic order is undecided, since the lowest states are too close to rank with confidence. DFT often gives a metal weak moments that the real one lacks, so this one's may not be real."]}, "run_times": {"this_property": ["r²SCAN single point with band energies, 16 runs (44 atoms, 162 k-points, spin-polarised): from 19 min (bands at 30 k-points) to 74 min (bands at 272 k-points) on 16 vCPUs, summing to 12 h.", "BoltzTraP2, band interpolation and Boltzmann transport, 5 runs (44 atoms): from 4 s (46 bands, 30 irreducible k-points) to 10 s (48 bands, 816 irreducible k-points) on 4 vCPUs (AMD EPYC), summing to 32 s.", "Together these used 187 vCPU-hours."]}}